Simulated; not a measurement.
{"formula": "Cs3CuCd2Cl9", "space_group": "P-3m1", "property": "band gap", "method": {"name": "HSE06, without phonons or spin–orbit coupling", "program": "dft", "known_error": "In our tests on 44 magnetic insulators of 3d metals, HSE06 missed the measured gap, mostly an edge of absorption, by 0.7 eV on average, and was usually too wide."}, "notes": ["The least direct gap is taken within one spin.", "HSE06's band edges were sought on its k-mesh, at points where the ground state's bands lie at or near their edges, and where its own levels pointed to a narrower gap. So a place that symmetry doesn't fix is usually taken from those bands, and is only rough.", "Coordinates of k are in the reciprocal axes of the conventional cell.", "The remaining notes are on the crystal's structure and ground state.", "Without a U, r²SCAN+rVV10 can turn an insulating oxide or halide with moments into a metal.", "r²SCAN+rVV10 can give a metal moments that are too large, or that the real one lacks, and can choose the wrong order."], "caution": "Some of these results are doubtful; see the notes after them.", "structure": {"cell": {"a": 7.22, "c": 8.864}, "sites": [["Cs", "1a", 0, 0, 0], ["Cs", "2d", "1/3", "2/3", 0.3334], ["Cu", "1b", 0, 0, 0.5], ["Cd", "2d", "1/3", "2/3", 0.8228], ["Cl", "3e", 0.5, 0, 0], ["Cl", "6i", 0.1601, 0.8399, 0.6579]], "relaxed_in": "r²SCAN+rVV10", "starting_structure": "a calculated one from the Alexandria database"}, "values": {"band_gap_eV": 1.14, "gap_type": "indirect", "valence_top_at": "A", "conduction_bottom_at": "L", "least_direct_gap_eV": 1.31, "least_direct_gap_at": "near k = (0.41, 0, 0.22)", "sizes_of_the_largest_moments_within_atomic_spheres_μB": {"Cu": 0.72}}, "ground_state": {"method": "r²SCAN+rVV10", "program": "dft", "energy_above_hull_meV_per_atom": 25, "band_gap_eV": 0.0, "magnetic_order": "ferromagnetic", "kind_of_order_is_decided_in_this_method": false}, "notes_on_the_results": {"notes": ["Both edges belong to the minority spin.", "HSE06's state is the lower of two that were found with the d or f orbitals filled differently, by 26 meV per atom.", "The structure was relaxed as a metal's, since r²SCAN+rVV10 leaves it no gap.", "The remaining notes are on the crystal's structure and ground state.", "The magnetic order is undecided, since the lowest states are too close to rank with confidence.", "The Cu ions lie on a symmetry axis and, by a rough count from the net moment, may have their d level partly filled. Uniform strains that split it led to no clearly lower state, but no run started from a Jahn–Teller distortion that alternates from ion to ion. So r²SCAN+rVV10 could have missed a gap that needs such a distortion, or an order of the orbitals or charges.", "The ground state's Fermi level lies about 0.3 eV below a gap of about 1.6 eV, with 1 hole between them for every 15 atoms."]}, "run_times": {"this_property": ["HSE06 single point with band energies (15 atoms, 36 k-points, bands at 5 k-points, spin-polarised): 6.5 min on 16 vCPUs (Intel Xeon).", "PBEsol+U single point, 6 runs (15 atoms, 9 k-points, spin-polarised): 17 to 37 s each on 4 vCPUs (Intel Xeon), summing to 3.0 min.", "PBEsol+U search for the lowest filling of the orbitals (15 atoms, 9 k-points, spin-polarised, light settings): 2.2 min on 4 vCPUs (Intel Xeon).", "HSE06 single point with band energies, 5 runs (15 atoms, 36 k-points, spin-polarised): from 63 s (bands at 5 k-points) to 1.9 min (bands at 19 k-points) on 32 vCPUs (Intel Xeon), summing to 7.8 min.", "Together these used 6.2 vCPU-hours."]}}